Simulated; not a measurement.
{"formula": "V6MoRu", "space_group": "Amm2", "property": "Bader charges", "method": {"name": "r²SCAN, with Bader's analysis of the density", "program": "our DFT code", "known_error": "In our tests on over 100 crystals, our DFT code's and VASP's mean charges of an element differed by 0.01 e in the median, and by about 0.3 e at most, in perchlorates, where our DFT code's match a calculation with all the electrons."}, "notes": ["Sites are numbered by element in the order of the structure's list, and are given only where an element's atoms differ by 0.05 e or more.", "A Bader charge is not an oxidation state: in a salt it's usually smaller, and in an alloy it also counts how the atoms share the space.", "Our own script averages the atoms' charges, and gives any maximum of the density on a bond between two like atoms of a non-metal or metalloid to those atoms.", "Electrons between the atoms, as in an electride, count as an atom's unless the density has a maximum there."], "structure": {"cell": {"a": 4.32, "b": 8.291, "c": 6.021}, "sites": [["V", "2a", 0, 0, 0], ["V", "2b", 0.5, 0, 0.2459], ["V", "4d", 0, 0.2462, 0.2477], ["V", "4e", 0.5, 0.2466, 0.9978], ["Mo", "2a", 0, 0, 0.4946], ["Ru", "2b", 0.5, 0, 0.7528]], "relaxed_in": "r²SCAN", "starting_structure": "a calculated one from the Alexandria database"}, "values": {"mean_charges_e": {"V": 0.38, "Mo": -0.64, "Ru": -1.64}, "charges_of_unlike_sites_e": {"V1": 0.43, "V2": 0.34, "V3": 0.32, "V4": 0.44}, "mean_basin_volumes_Å3": {"V": 11.8, "Mo": 17.4, "Ru": 19.5}}, "ground_state": {"method": "r²SCAN", "program": "our DFT code", "energy_above_hull_meV_per_atom": 36, "magnetic_order": "none"}, "notes_on_the_results": {"notes": ["The remaining notes are on the crystal's structure and ground state.", "Another structure of this formula, one from OQMD in space group P4/mmm, lies 20 meV per atom below the crystal."]}, "run_times": {"this_property": ["Our DFT code, r²SCAN single point with Bader charges (8 atoms, 768 k-points): 55 s on 4 vCPUs (AMD EPYC)."]}}